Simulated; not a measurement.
{"material": "Rh(001) on LaAlO₃(10−10) (rhombohedral perovskite structure)", "family": "metal films on oxides and halides", "design": {"metal": "Rh(001)", "substrate": "LaAlO3(10-10)"}, "interface": "Rh(001) on LaAlO₃(10−10) (rhombohedral perovskite structure)", "metal_structure": "fcc", "model": "A clean film on a clean face, at 0 K. It is strained to a common cell with at least six of its atoms to a layer, and never to a smaller one or a multiple of that, even where the two lattices match, so it usually meets the face at many different sites. The work of adhesion is the work to part them, or twice the metal's surface energy if that is less. The contact angle follows from it by the Young–Dupré equation.", "method": "r²SCAN+rVV10 with PAW at 450 eV, in the DFT code. The learned potential PET-MAD searched for the face's reconstruction and the film's placing, and DFT relaxed the lowest that it found, with the ceramic's lower half held and the film's outer layers rigid. There is no dipole correction. Each material's crystal and surface energy, and an insulator's band edges, were calculated once beforehand, and aren't among this design's timed runs.", "check_against_measurements": {"summary": "The work of adhesion was compared with published wetting, mostly read at second hand (Harding 1970, Ogino 1973, Li 1992, Gladkikh 2015, and others). Nearly all is of liquid drops, whose works were divided by 0.78, the median ratio of the liquids' measured tensions to the calculated surface energies. On 46 pairs, changes were 0.73 J/m² off, against 0.84 for predicting none, but changes of substrate alone were no better than predicting none, and Fe, Co and Ni on silica came out about 1 J/m² too low. So the least change is supported only for a change of metal. A single contact angle, fitted to all pairs, does better, at 0.60. Pairs that reacted in the laboratory were left out, though some are allowed here, such as Ti on MgO. The angle was not scored, and the height and the barrier are unchecked. Three pairs that were found later, on Y₂O₃ and BaTiO₃, were missed by 0.4 to 0.6 J/m², and leave those figures nearly as they are. Only 16 of the listed crystals were compared, so the rest are unchecked, as are films of Sb, Bi and compounds.", "properties": {"work of adhesion": {"bar": "missed, with an error in a change of 0.73 J/m² where at most 0.45 was allowed, and 73% of signs right where 80% were needed", "least_change_taken_as_resolved": "0.8 J/m²"}}, "failed": {"a work of adhesion's change between two substrates": "an error in a change of 0.68 J/m², against a bar of 0.45 and 0.60 for predicting no change"}}, "work_of_adhesion_J_per_m2": 1.52, "work_to_part_J_per_m2": 1.52, "work_to_part_before_sides_relax_J_per_m2": 2.19, "work_to_part_by_PET_MAD_J_per_m2": 0.92, "contact_angle_degrees": 120, "metal_surface_energy_J_per_m2": 3.08, "ceramic_surface_energy_mean_of_both_faces_J_per_m2": 1.86, "first_layer_above_highest_ceramic_atom_angstrom": 1.51, "first_layer_to_nearest_ceramic_atom": {"Rh–O": {"least_angstrom": 2.07, "mean_angstrom": 2.59}, "Rh–La": {"least_angstrom": 2.65, "mean_angstrom": 3.41}, "Rh–Al": {"least_angstrom": 2.59, "mean_angstrom": 3.41}}, "in_the_top_angstrom_of_a_cell_of_the_bare_face": "2 O and 2 La", "area_angstrom2": 70.0, "film_principal_strains": [-0.0008, -0.0236], "angle_as_laid_between_film_shortest_in_plane_bond_and_face_shortest_repeat_degrees": 0.0, "k_mesh": [5, 2, 1], "electron_barrier_with_HSE06_edges_eV": 2.21, "ceramic_HSE06_gap_on_its_mesh_eV": 5.29, "barrier_range_over_the_middle_atoms_eV": 0.43, "barrier_definition": "The bulk's HSE06 conduction edge, lined up on the electrostatic potential at the slab's middle atoms, less the slab's r²SCAN+rVV10 Fermi level. The range is the span of those atoms' line-ups. That span is between single sites of a thin, relaxed slab, and isn't the mean's error. In 173 test designs the innermost atoms alone moved the mean by at most about 0.25 eV.", "bulk_HSE06_and_r2SCAN_edges_seconds_on_16_CPUs": 36, "crystals": ["LaAlO₃ is indexed in R-3c, with a = 5.353 Å, c = 13.077 Å, as DFT relaxed it. It started from the Crystallography Open Database's entry 1521190, which PET-MAD relaxed first."], "structure_relaxed_by_PET_MAD": {"cell_angstrom": [[-2.028, 4.954, 0.0], [-12.102, -4.954, 0.0], [0.0, 0.0, 27.814]], "elements": ["O", "O", "O", "La", "La", "Al", "Al", "O", "O", "O", "O", "O", "O", "La", "La", "Al", "Al", "O", "O", "O", "O", "O", "O", "La", "La", "Al", "Al", "O", "O", "O", "O", "O", "O", "La", "La", "Al", "Al", "O", "O", "O", "O", "O", "O", "La", "La", "Al", "Al", "O", "O", "O", "O", "O", "O", "La", "La", "Al", "Al", "O", "O", "O", "Rh", "Rh", "Rh", "Rh", "Rh", "Rh", "Rh", "Rh", "Rh", "Rh", "Rh", "Rh", "Rh", "Rh", "Rh", "Rh", "Rh", "Rh", "Rh", "Rh", "Rh", "Rh", "Rh", "Rh", "Rh", "Rh", "Rh", "Rh", "Rh", "Rh", "Rh", "Rh", "Rh", "Rh", "Rh", "Rh", "Rh", "Rh", "Rh", "Rh"], "positions_angstrom": [[-9.143, -3.412, 5.501], [-4.887, 3.45, 5.5], [-2.165, 1.704, 6.619], [-9.204, 1.975, 6.414], [-1.154, -0.43, 6.414], [-4.099, -1.662, 6.667], [-12.167, 0.79, 6.666], [-8.427, -0.256, 6.62], [-12.676, -0.862, 6.94], [-5.618, -0.837, 6.94], [-6.52, 1.701, 7.312], [-11.534, -3.302, 7.31], [-11.018, 1.032, 8.05], [-4.028, 1.285, 8.011], [-10.05, -1.262, 8.011], [-1.026, 2.49, 7.869], [-7.066, -0.016, 7.87], [-3.108, -1.03, 8.05], [-7.554, -1.738, 8.636], [-2.582, 3.373, 8.636], [-1.46, 0.888, 8.992], [-8.498, 0.82, 8.993], [-5.961, 0.223, 9.473], [-11.146, -4.558, 9.594], [-7.12, 2.866, 9.595], [-10.082, 1.654, 9.596], [-2.006, -0.817, 9.596], [-12.173, -1.861, 9.473], [-4.518, 2.408, 10.194], [-9.612, -2.408, 10.194], [-10.568, 0.058, 10.527], [-3.467, -0.02, 10.494], [-2.951, 4.376, 11.118], [-8.038, -0.411, 11.04], [-1.982, 2.096, 11.012], [-5.054, 0.824, 11.051], [-11.085, -1.657, 11.084], [-7.144, -2.72, 11.148], [-11.617, -3.348, 11.738], [-6.63, 1.649, 11.668], [-5.536, -0.776, 11.94], [-12.565, -0.854, 11.976], [-10.016, -1.492, 12.75], [-3.063, -1.191, 12.682], [-11.067, 1.182, 12.764], [-14.159, -0.008, 12.718], [-6.049, -2.467, 12.71], [-4.18, 1.433, 12.673], [-8.554, 0.761, 13.279], [-1.592, 0.875, 13.242], [-2.556, 3.342, 13.53], [-7.508, -1.651, 13.559], [-6.759, 2.778, 14.042], [-12.116, -2.062, 14.108], [-6.105, 0.45, 14.076], [-8.96, -0.77, 14.133], [-2.954, 1.705, 14.008], [-11.092, -4.385, 14.176], [-3.756, 0.509, 15.049], [-10.516, -0.247, 14.92], [-14.659, -3.492, 16.605], [-12.339, -2.42, 16.753], [-9.842, -1.586, 16.546], [-7.47, -0.539, 16.643], [-17.138, -4.549, 16.726], [-15.707, -1.058, 16.611], [-13.43, 0.157, 16.301], [-10.905, 0.924, 16.574], [-8.471, 1.92, 16.616], [-18.127, -2.066, 16.583], [-16.449, -2.759, 18.518], [-14.051, -1.773, 18.49], [-11.612, -0.76, 18.534], [-9.179, 0.209, 18.509], [-6.746, 1.176, 18.477], [-15.394, -5.277, 18.53], [-12.976, -4.274, 18.502], [-10.57, -3.276, 18.467], [-8.19, -2.297, 18.451], [-5.745, -1.32, 18.517], [-14.725, -3.515, 20.42], [-12.304, -2.524, 20.42], [-9.884, -1.534, 20.42], [-7.463, -0.543, 20.42], [-17.145, -4.506, 20.42], [-15.739, -1.038, 20.42], [-13.318, -0.047, 20.42], [-10.898, 0.944, 20.42], [-8.477, 1.934, 20.42], [-18.159, -2.029, 20.42], [-16.442, -2.772, 22.314], [-14.022, -1.781, 22.314], [-11.601, -0.79, 22.314], [-9.181, 0.2, 22.314], [-6.76, 1.191, 22.314], [-15.428, -5.249, 22.314], [-13.008, -4.258, 22.314], [-10.587, -3.268, 22.314], [-8.167, -2.277, 22.314], [-5.746, -1.286, 22.314]]}, "structure_relaxed_by_DFT": {"cell_angstrom": [[-2.028, 4.954, 0.0], [-12.102, -4.954, 0.0], [0.0, 0.0, 27.814]], "elements": ["O", "O", "O", "La", "La", "Al", "Al", "O", "O", "O", "O", "O", "O", "La", "La", "Al", "Al", "O", "O", "O", "O", "O", "O", "La", "La", "Al", "Al", "O", "O", "O", "O", "O", "O", "La", "La", "Al", "Al", "O", "O", "O", "O", "O", "O", "La", "La", "Al", "Al", "O", "O", "O", "O", "O", "O", "La", "La", "Al", "Al", "O", "O", "O", "Rh", "Rh", "Rh", "Rh", "Rh", "Rh", "Rh", "Rh", "Rh", "Rh", "Rh", "Rh", "Rh", "Rh", "Rh", "Rh", "Rh", "Rh", "Rh", "Rh", "Rh", "Rh", "Rh", "Rh", "Rh", "Rh", "Rh", "Rh", "Rh", "Rh", "Rh", "Rh", "Rh", "Rh", "Rh", "Rh", "Rh", "Rh", "Rh", "Rh"], "positions_angstrom": [[-9.143, -3.412, 5.501], [-4.887, 3.45, 5.5], [-2.165, 1.704, 6.619], [-9.204, 1.975, 6.414], [-1.154, -0.43, 6.414], [-4.099, -1.662, 6.667], [-12.167, 0.79, 6.666], [-8.427, -0.256, 6.62], [-12.676, -0.862, 6.94], [-5.618, -0.837, 6.94], [-6.52, 1.701, 7.312], [-11.534, -3.302, 7.31], [-11.018, 1.032, 8.05], [-4.028, 1.285, 8.011], [-10.05, -1.262, 8.011], [-1.026, 2.49, 7.869], [-7.066, -0.016, 7.87], [-3.108, -1.03, 8.05], [-7.554, -1.738, 8.636], [-2.582, 3.373, 8.636], [-1.46, 0.888, 8.992], [-8.498, 0.82, 8.993], [-5.961, 0.223, 9.473], [-11.146, -4.558, 9.594], [-7.12, 2.866, 9.595], [-10.082, 1.654, 9.596], [-2.006, -0.817, 9.596], [-12.173, -1.861, 9.473], [-4.518, 2.408, 10.194], [-9.612, -2.408, 10.194], [-10.566, 0.062, 10.531], [-3.464, -0.021, 10.498], [-2.948, 4.372, 11.112], [-8.053, -0.42, 11.048], [-1.991, 2.095, 11.015], [-5.051, 0.823, 11.05], [-11.088, -1.654, 11.081], [-7.138, -2.717, 11.14], [-11.613, -3.349, 11.734], [-6.629, 1.646, 11.688], [-5.519, -0.791, 11.937], [-12.566, -0.852, 11.961], [-10.006, -1.483, 12.738], [-3.044, -1.19, 12.68], [-11.078, 1.187, 12.761], [-14.155, -0.012, 12.711], [-6.05, -2.471, 12.706], [-4.182, 1.438, 12.665], [-8.568, 0.771, 13.281], [-1.597, 0.867, 13.217], [-2.565, 3.334, 13.506], [-7.505, -1.645, 13.53], [-6.753, 2.788, 14.098], [-12.127, -2.067, 14.092], [-6.102, 0.428, 14.046], [-8.956, -0.769, 14.13], [-2.955, 1.698, 13.988], [-11.099, -4.404, 14.174], [-3.726, 0.475, 15.018], [-10.537, -0.264, 14.913], [-14.723, -3.495, 16.548], [-12.366, -2.499, 16.692], [-9.889, -1.575, 16.462], [-7.519, -0.529, 16.592], [-17.191, -4.544, 16.65], [-15.767, -1.06, 16.553], [-13.415, 0.055, 16.318], [-10.946, 0.983, 16.508], [-8.516, 1.938, 16.57], [-18.206, -2.077, 16.396], [-16.499, -2.748, 18.442], [-14.09, -1.762, 18.406], [-11.661, -0.762, 18.44], [-9.225, 0.221, 18.442], [-6.791, 1.191, 18.419], [-15.449, -5.291, 18.451], [-13.039, -4.28, 18.447], [-10.612, -3.269, 18.419], [-8.227, -2.29, 18.408], [-5.786, -1.304, 18.452], [-14.767, -3.512, 20.35], [-12.346, -2.521, 20.35], [-9.926, -1.53, 20.35], [-7.505, -0.539, 20.35], [-17.187, -4.503, 20.35], [-15.781, -1.035, 20.35], [-13.36, -0.044, 20.35], [-10.94, 0.947, 20.35], [-8.519, 1.938, 20.35], [-18.201, -2.026, 20.35], [-16.484, -2.769, 22.244], [-14.064, -1.778, 22.244], [-11.643, -0.787, 22.244], [-9.223, 0.204, 22.244], [-6.802, 1.195, 22.244], [-15.47, -5.246, 22.244], [-13.05, -4.255, 22.244], [-10.629, -3.264, 22.244], [-8.209, -2.273, 22.244], [-5.788, -1.282, 22.244]]}, "run_times": ["search of a film's placings with PET-MAD (100 atoms): 80 s on 16 vCPUs (AMD EPYC).", "r²SCAN+rVV10 relaxation of a slab, 5 runs (40 to 100 atoms): 53 to 343 s each on 16 vCPUs (AMD EPYC, Intel Xeon).", "r²SCAN+rVV10 levels of a slab (100 atoms): 110 s on 16 vCPUs (AMD EPYC)."]}